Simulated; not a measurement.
{"formula": "K2NbF7", "space_group": "P2_1/c", "property": "relaxed structure and formation energy", "method": {"name": "r²SCAN", "program": "dft", "known_error": "On oxides and halides in our tests, it missed measured formation enthalpies by 0.07 eV per atom and volumes by 1% on average. Its competing phases and elements may have used any of our builds. Put on one zero, their energies agreed within 0.13 meV per atom in nine of ten, but about one magnetic run in fifty ended in another state."}, "notes": ["A learned potential took the relaxation's first steps, and DFT finished it. No distortion of lower symmetry was looked for, except any that an order of spins or orbitals brings, so the crystal may be unstable against one.", "The hull is built from a list of measured and predicted phases of these elements, in the same method. Most of those were relaxed by a learned potential and then loosely by DFT, which in a few left the potential's cell as it was.", "In our tests the cohesive energies of 22 transition metals missed by 0.4 eV per atom on average, and a compound carries its elements' errors in proportion.", "A label such as K1 counts that element's sites, in the structure's order.", "The formation energy is relative to bcc K, bcc Nb and F₂ molecules.", "Our list of phases has no other structure of this formula, so none was compared.", "The gap of a halide in r²SCAN is typically 25 to 35% too narrow, by our tests."], "structure": {"cell": {"a": 5.774, "b": 12.659, "c": 8.507, "beta": 90.07}, "sites": [["K", "4e", 0.237, 0.2173, 0.4451], ["K", "4e", 0.2378, 0.5599, 0.3204], ["Nb", "4e", 0.2735, 0.6289, 0.7799], ["F", "4e", 0.0433, 0.6075, 0.6111], ["F", "4e", 0.0439, 0.7442, 0.8018], ["F", "4e", 0.1934, 0.6253, 0.0009], ["F", "4e", 0.2077, 0.0216, 0.2914], ["F", "4e", 0.4348, 0.0767, 0.6303], ["F", "4e", 0.4641, 0.7424, 0.2933], ["F", "4e", 0.4662, 0.6099, 0.5914]], "relaxed_in": "r²SCAN", "before_relaxation": {"source": "a calculated one from the Materials Project", "space_group": "P2_1/c", "cell": {"a": 5.774, "b": 12.669, "c": 8.493, "beta": 90.03}, "sites": [["K", "4e", 0.2373, 0.2181, 0.4451], ["K", "4e", 0.2382, 0.5604, 0.3197], ["Nb", "4e", 0.2733, 0.6279, 0.7796], ["F", "4e", 0.0407, 0.6066, 0.6085], ["F", "4e", 0.0417, 0.7445, 0.8019], ["F", "4e", 0.1885, 0.6228, 0.0032], ["F", "4e", 0.2105, 0.0249, 0.2885], ["F", "4e", 0.4315, 0.0759, 0.6283], ["F", "4e", 0.4659, 0.7419, 0.294], ["F", "4e", 0.4694, 0.6094, 0.5889]]}}, "values": {"formation_energy_eV_per_atom": -3.384, "energy_above_hull_meV_per_atom": 0, "cohesive_energy_eV_per_atom": 4.81, "band_gap_eV": 5.44, "gap_is_direct": true, "least_direct_gap_eV": 5.44, "density_g_per_cm3": 3.25, "volume_Å3_per_atom": 15.55, "magnetic_order": "none", "dimensions_of_bonding": 3, "is_polar": false, "nearest_neighbours_Å": {"Nb–F": 1.94, "K–F": 2.63}, "neighbours": {"K1": "9 F at 2.64 to 2.86 Å", "K2": "10 F (9 at 2.63 to 2.85 and 1 at 3.38 Å)", "Nb": "7 F at 1.94 to 1.98 Å", "F1, F2, F6 and F7": "1 Nb at 1.97 to 1.98 Å and 3 K at 2.66 to 2.86 Å", "F3 and F5": "1 Nb at 1.94 to 1.96 Å and 2 K at 2.63 to 2.85 Å", "F4": "1 Nb at 1.95 Å and 3 K (1 at 2.78, 1 at 2.81 and 1 at 3.38 Å)"}, "shortest_distances_of_other_pairs_Å": {"K–Nb": 3.8}, "lowest_mixture_of_other_formulas": [{"formula": "K3NbF8", "space_group": "P6_3mc", "share_of_atoms": 0.6, "formation_energy_eV_per_atom": -3.318, "structure_is_by_analogy": true}, {"formula": "KNbF6", "space_group": "P-4c2", "share_of_atoms": 0.4, "formation_energy_eV_per_atom": -3.402, "structure_is_from": "the Materials Project"}], "energy_above_that_mixture_meV_per_atom": -32}, "measured": ["Measured at an unlisted temperature: a = 5.850 Å, b = 12.670 Å, c = 8.500 Å and β = 90.00° (Hoard, Journal of the American Chemical Society, 1939; COD 1010049). Cells that old were often given in kX units, and so may be 0.2% too short. The relaxed volume is 1.3% smaller. Only the cell is compared, since that entry's coordinates are uncertain.", "Measured: density 3.21 g/cm³ (monoclinic).", "Measured: volume 15.75 Å³/atom (diffraction)."], "notes_on_the_results": {"notes": ["The relaxed crystal is itself among the listed phases, one from the Materials Project, and the Materials Project or the COD lists a sample in its space group.", "No moments survive from a start with parallel spins.", "The band gap is direct, at the zone-boundary point k = (0.5, 0, 0). The conduction bands are as low at a point near k = (0.35, 0.03, 0.4), to within 0.01 eV. Here k is in the reciprocal axes of the conventional cell."]}, "run_times": {"relaxation_and_ground_state": ["The learned potential PET-MAD, first guess at the structure, which DFT may not use (40 atoms): 11 s on 4 vCPUs (Intel Xeon).", "r²SCAN single point, 2 runs (40 atoms): 18 s (16 k-points, spin-polarised) and 23 s (84 k-points) on 16 vCPUs (AMD EPYC).", "r²SCAN relaxation (40 atoms, 16 k-points, 6 steps): 18 s on 16 vCPUs (AMD EPYC).", "r²SCAN single point with band energies, 2 runs (40 atoms, 16 k-points): 18 s (bands at 23 k-points) and 27 s (bands at 58 k-points) on 16 vCPUs (AMD EPYC).", "Together these used 28 vCPU-minutes."]}}